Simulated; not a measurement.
{"formula": "Ga5P3Se3", "space_group": "Pmm2", "property": "infrared spectrum", "method": {"name": "r²SCAN, from the harmonic vibrations at Γ and the Born charges", "program": "dft", "known_error": "In our tests of r²SCAN on 200 measured infrared and Raman lines of 41 crystals, half of the frequencies were within 1.6% and nine in ten within 7%, soft ones worst, but no intensity was compared with a measurement."}, "notes": ["By symmetry, the optical modes are 4A2, seen in Raman spectra alone; and 10A1 + 6B1 + 10B2, seen in both Raman and infrared spectra.", "Only a few kinds of bond are examined in naming a mode's motion, so it may also stretch others.", "The lines are at their harmonic, transverse frequencies. Stability away from Γ wasn't calculated. Intensities are areas, averaged over directions and for a mole of the formula as it's written. A relative one has the largest as 100, and is null where symmetry forbids the line. Brackets give the direction of the field that is absorbed. Only the main shares of the kinetic energy are given."], "caution": "Some of these results are doubtful; see the notes after them.", "values": {"infrared_active_lines": 26, "strongest_line_cm-1": 357, "its_intensity_km_per_mol": 638, "total_intensity_km_per_mol": 2870, "highest_polar_longitudinal_frequency_cm-1": 393, "lines": [{"frequency_cm-1": 50, "symmetry": "B1 (∥ a)", "relative_intensity": 2, "raman_active": true, "kinetic_energy": "Se 89%"}, {"frequency_cm-1": 53, "symmetry": "A2", "relative_intensity": null, "raman_active": true, "kinetic_energy": "Ga 54%, Se 40%"}, {"frequency_cm-1": 69, "symmetry": "B2 (∥ b)", "relative_intensity": 0, "raman_active": true, "kinetic_energy": "Se 49%, Ga 46%"}, {"frequency_cm-1": 77, "symmetry": "B1 (∥ a)", "relative_intensity": 0, "raman_active": true, "kinetic_energy": "Ga 66%, Se 21%"}, {"frequency_cm-1": 95, "symmetry": "B2 (∥ b)", "relative_intensity": 0, "raman_active": true, "kinetic_energy": "Ga 62%, Se 31%"}, {"frequency_cm-1": 98, "symmetry": "A1 (∥ c)", "relative_intensity": 2, "raman_active": true, "kinetic_energy": "Ga 55%, Se 33%"}, {"frequency_cm-1": 99, "symmetry": "A2", "relative_intensity": null, "raman_active": true, "kinetic_energy": "Ga 76%, P 17%"}, {"frequency_cm-1": 107, "symmetry": "B1 (∥ a)", "relative_intensity": 0, "raman_active": true, "kinetic_energy": "Ga 80%, P 19%"}, {"frequency_cm-1": 108, "symmetry": "A1 (∥ c)", "relative_intensity": 0, "raman_active": true, "kinetic_energy": "Se 66%, Ga 31%"}, {"frequency_cm-1": 136, "symmetry": "A1 (∥ c)", "relative_intensity": 2, "raman_active": true, "kinetic_energy": "Ga 64%, Se 31%"}, {"frequency_cm-1": 136, "symmetry": "B2 (∥ b)", "relative_intensity": 0, "raman_active": true, "kinetic_energy": "Ga 77%"}, {"frequency_cm-1": 149, "symmetry": "B2 (∥ b)", "relative_intensity": 2, "raman_active": true, "kinetic_energy": "Ga 46%, Se 43%"}, {"frequency_cm-1": 190, "symmetry": "A1 (∥ c)", "relative_intensity": 6, "raman_active": true, "kinetic_energy": "Se 45%, Ga 43%"}, {"frequency_cm-1": 203, "symmetry": "B1 (∥ a)", "relative_intensity": 54, "raman_active": true, "kinetic_energy": "Se 54%, Ga 45%", "motion": "stretches Ga–Se"}, {"frequency_cm-1": 204, "symmetry": "A2", "relative_intensity": null, "raman_active": true, "kinetic_energy": "Se 53%, Ga 47%", "motion": "stretches Ga–Se"}, {"frequency_cm-1": 218, "symmetry": "B2 (∥ b)", "relative_intensity": 0, "raman_active": true, "kinetic_energy": "Ga 58%, Se 38%", "motion": "stretches Ga–Se"}, {"frequency_cm-1": 233, "symmetry": "B2 (∥ b)", "relative_intensity": 19, "raman_active": true, "kinetic_energy": "Ga 53%, Se 46%", "motion": "stretches Ga–Se"}, {"frequency_cm-1": 237, "symmetry": "A1 (∥ c)", "relative_intensity": 2, "raman_active": true, "kinetic_energy": "Ga 84%, Se 16%"}, {"frequency_cm-1": 245, "symmetry": "A1 (∥ c)", "relative_intensity": 10, "raman_active": true, "kinetic_energy": "Ga 54%, Se 43%", "motion": "stretches Ga–Se"}, {"frequency_cm-1": 279, "symmetry": "A1 (∥ c)", "relative_intensity": 18, "raman_active": true, "kinetic_energy": "Ga 69%, Se 30%", "motion": "stretches Ga–Se"}, {"frequency_cm-1": 281, "symmetry": "B2 (∥ b)", "relative_intensity": 58, "raman_active": true, "kinetic_energy": "Ga 51%, Se 46%", "motion": "stretches Ga–Se"}, {"frequency_cm-1": 341, "symmetry": "B2 (∥ b)", "relative_intensity": 0, "raman_active": true, "kinetic_energy": "P 86%", "motion": "stretches Ga–P"}, {"frequency_cm-1": 353, "symmetry": "B1 (∥ a)", "relative_intensity": 13, "raman_active": true, "kinetic_energy": "P 78%, Ga 22%", "motion": "stretches Ga–P"}, {"frequency_cm-1": 355, "symmetry": "A2", "relative_intensity": null, "raman_active": true, "kinetic_energy": "P 76%, Ga 24%", "motion": "stretches Ga–P"}, {"frequency_cm-1": 356, "symmetry": "A1 (∥ c)", "relative_intensity": 0, "raman_active": true, "kinetic_energy": "P 90%", "motion": "stretches Ga–P"}, {"frequency_cm-1": 357, "symmetry": "A1 (∥ c)", "relative_intensity": 100, "raman_active": true, "kinetic_energy": "P 75%, Ga 24%", "motion": "stretches Ga–P"}, {"frequency_cm-1": 358, "symmetry": "B1 (∥ a)", "relative_intensity": 85, "raman_active": true, "kinetic_energy": "P 74%, Ga 26%", "motion": "stretches Ga–P"}, {"frequency_cm-1": 363, "symmetry": "B2 (∥ b)", "relative_intensity": 48, "raman_active": true, "kinetic_energy": "P 77%, Ga 21%", "motion": "stretches Ga–P"}, {"frequency_cm-1": 383, "symmetry": "B2 (∥ b)", "relative_intensity": 24, "raman_active": true, "kinetic_energy": "P 79%, Ga 21%", "motion": "stretches Ga–P"}, {"frequency_cm-1": 387, "symmetry": "A1 (∥ c)", "relative_intensity": 3, "raman_active": true, "kinetic_energy": "P 84%, Ga 16%", "motion": "stretches Ga–P"}]}, "structure": {"cell": {"a": 3.86, "b": 11.578, "c": 5.509}, "sites": [["Ga", "1a", 0, 0, 0], ["Ga", "2g", 0, 0.3365, 0.0084], ["Ga", "2h", 0.5, 0.1632, 0.4969], ["P", "1c", 0.5, 0, 0.7516], ["P", "2g", 0, 0.1667, 0.2493], ["Se", "1b", 0, 0.5, 0.2591], ["Se", "2h", 0.5, 0.3412, 0.7306]], "relaxed_in": "r²SCAN", "starting_structure": "a calculated one, made by putting other elements into a structure from the Materials Project or the Crystallography Open Database and relaxing it with the learned potential PET-OMat"}, "ground_state": {"method": "r²SCAN", "program": "dft", "energy_above_hull_meV_per_atom": 6, "magnetic_order": "none"}, "notes_on_the_results": {"notes": ["The second strongest line, at 358 cm⁻¹, is 85% as strong as the strongest, so a small error could make them change places.", "The Born charges, as means over directions and each element's atoms, are 2.36 for Ga, −2.05 for P and −1.88 for Se. A line's dipole needn't follow from the mean Born charges, since their principal values run from 1.90 to 2.92 for Ga and from −3.16 to −0.82 for Se.", "The remaining notes are on the crystal's structure and ground state.", "At its size, the gap in r²SCAN is typically 20 to 40% too narrow, by our tests, and can be under half the real one."]}, "run_times": {"this_property": ["r²SCAN DFPT Γ-point phonons, permittivity and Born charges with their ground state (11 atoms, 100 k-points, 384-point k-mesh for the density and further k-points of its own for the field's response): 87 s on 16 vCPUs (AMD EPYC)."]}}